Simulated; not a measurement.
{"material": "amorphous SiO₂/largely crystalline HfO₂ with an oxide layer of 50% Mg and 50% Zr", "family": "dipole layers between amorphous silica and largely crystalline hafnia", "design": {"dopant": "Zr", "codopant": "Mg", "share": 50}, "added_cations_1e14_per_cm2": {"Mg": 3.63, "Zr": 3.63}, "method": "Learned potentials made this structure. NEP89 quenched the two films, and PET-MAD relaxed them, and then, with every mass set to 25 u, melted the middle of the stack at 5000 K, held it at 3200 K for 4.5 ps, cooled it to 1400 K in 9 ps and then to 100 K, and relaxed it. r²SCAN at 500 eV (PAW, Γ point, dipole correction) then relaxed it for up to 12 steps, towards 0.12 eV/Å. Atoms tagged 0 stayed where the potentials put them, and those tagged 2 moved as one body. The undoped stacks' and crystalline oxides' values were calculated beforehand in the DFT code, with the same PAW files. A threshold shift is the vacuum step of a blank, which is the same stack with a layer of HfO₂, less this stack's.", "check_against_measurements": "This method missed its check: for six elements, differences between mean shifts were 0.32 V off, where 0.25 was allowed and predicting no change gives 0.44. That supports a large change's direction, and not its size. The other quantities are unchecked. No measured shift was compared for Zr.", "limits": "There is no silicon channel, gate metal or fixed charge, and the layer was put at the interface by hand. The potentials have no explicit long-range electrostatics. PET-MAD's energies favour large dipoles more than r²SCAN's do, so it probably exaggerates differences between layers. The slab's free faces can set its gap. The melt's height is fixed by an assumed volume for each oxide, which the added thickness mostly repeats.", "note": "This is one small glass. Its step scatters from glass to glass by 0.6 to 1.2 V, depending on the layer, so only the mean of many is a prediction. A state's shares are as the DFT code divides it among the atoms, and another division would give other shares.", "zero_of_the_shifts": "The blank only adds HfO₂ to HfO₂, which should shift nothing, yet its vacuum step lies 0.26 ± 0.05 V from that of the stack with no layer, for an unknown cause. So the zero of these shifts is unsure by about that much, and those from the blank were mostly more negative than the measured ones. This layer's mean shift is negative from the blank and positive from the stack with no layer, so the calculation doesn't show which way it moves a threshold.", "threshold_shift_of_all_cells_V": {"mean": -0.186, "standard_error": 0.068, "cells": 127, "mean_from_the_stack_with_no_layer": 0.075}, "r2SCAN": {"vacuum_step_hafnia_less_silica_eV": -2.034, "slab_gap_eV": 4.181, "highest_filled_state_shares": {"O": 0.94, "Si": 0.04, "Hf": 0.0, "Mg": 0.02, "Zr": 0.0}, "lowest_empty_state_shares": {"O": 0.39, "Si": 0.0, "Hf": 0.6, "Mg": 0.0, "Zr": 0.0}, "threshold_shift_V": 0.193, "largest_force_left_eV_per_angstrom": 0.109, "dopants": {"Mg": {"effective_coordination_number": 3.9, "oxygen_bond_angstrom": 1.994, "share_of_its_oxygens_on_Si": 0.5, "share_of_its_oxygens_on_Hf": 0.36}, "Zr": {"effective_coordination_number": 4.69, "oxygen_bond_angstrom": 2.042, "share_of_its_oxygens_on_Si": 0.39, "share_of_its_oxygens_on_Hf": 0.5}}, "Si_O_Si_bridges": 42, "oxygens_on_one_Si": 12, "O_O_bonds": 0}, "structure_from_the_learned_potentials": {"cell_angstrom": [10.5, 10.5, 29.0], "elements": "O Si O Si O O Si Si O Si O Si O O O O Si O O O O Si Si O O O Si O O O O O Si O O O O Si O O O O Si O O Si Si Si O O O Si O O Si O O O O O O Si Si O O O O O Si Si Si Si O Hf O O Hf O O O Hf Hf O O O Hf O Hf O Hf O O Hf O O O O Hf O O O O O Hf Hf O O Hf Hf O O Hf Hf O Hf O O Hf O O O O O O O O Hf O Hf O Hf O O O O O O Hf O O O Hf Hf Hf Mg O Zr Zr O O Mg Mg O O Zr O O O O Mg O O O Zr", "tags": "00111000011111000101011110011001010101110110101111110011011000000000001111222222211212111121222212111111212122222222212111122221112212121111211111111111111111111111", "positions_angstrom": [[10.264, 2.8, 5.589], [2.263, 7.018, 7.134], [5.894, 5.372, 18.077], [8.027, 2.208, 11.022], [3.346, 7.708, 11.428], [3.798, 2.827, 8.378], [10.419, 5.594, 7.629], [8.931, 3.667, 6.098], [3.517, 6.931, 6.13], [3.444, 8.096, 13.001], [2.043, 2.855, 10.506], [3.59, 2.578, 9.968], [9.414, 7.888, 17.841], [5.756, 9.598, 11.015], [2.628, 7.058, 8.714], [5.298, 7.05, 7.954], [6.586, 6.3, 8.547], [8.675, 1.253, 12.182], [7.691, 7.498, 8.612], [8.808, 6.274, 10.649], [1.378, 5.684, 6.95], [10.267, 0.814, 12.414], [5.926, 9.378, 12.618], [9.242, 2.268, 9.978], [0.433, 0.169, 11.085], [4.754, 1.205, 6.437], [3.985, 2.627, 6.774], [6.785, 1.444, 10.324], [0.524, 2.118, 12.918], [5.816, 10.239, 8.408], [1.142, 0.468, 6.219], [5.051, 8.117, 13.236], [9.658, 3.0, 8.659], [5.322, 0.16, 13.421], [2.437, 2.69, 6.226], [2.148, 4.266, 12.991], [10.167, 6.987, 8.406], [7.478, 5.417, 11.202], [2.036, 5.562, 10.74], [7.443, 9.13, 13.027], [7.506, 3.908, 5.312], [1.079, 8.115, 10.571], [5.658, 0.33, 9.954], [3.308, 9.922, 7.529], [8.417, 3.059, 16.802], [5.055, 7.336, 6.367], [0.369, 9.471, 10.02], [9.027, 7.41, 9.497], [6.384, 5.664, 10.014], [7.722, 3.766, 11.365], [9.329, 8.947, 9.92], [2.536, 4.17, 11.426], [1.452, 8.335, 6.625], [1.031, 9.946, 8.626], [2.304, 7.091, 10.316], [4.12, 3.791, 10.991], [5.306, 8.948, 6.144], [4.232, 1.1, 10.205], [7.051, 5.929, 12.62], [5.923, 6.235, 5.502], [10.247, 4.506, 8.811], [1.723, 9.815, 7.204], [6.281, 4.722, 6.073], [6.855, 5.044, 7.562], [4.933, 3.802, 6.145], [8.547, 2.899, 7.481], [9.44, 5.187, 6.408], [0.447, 2.175, 8.074], [0.943, 2.064, 6.505], [4.836, 10.209, 7.102], [3.963, 0.234, 14.348], [8.07, 2.699, 15.263], [4.105, 5.324, 19.975], [0.67, 9.273, 18.112], [0.658, 6.429, 23.625], [0.652, 8.871, 23.687], [9.407, 2.483, 23.264], [2.403, 6.478, 21.666], [4.153, 6.428, 23.623], [2.404, 1.231, 21.682], [2.403, 7.724, 23.255], [4.12, 4.043, 18.28], [2.388, 2.88, 18.231], [9.404, 9.203, 21.873], [6.046, 8.035, 17.935], [5.906, 2.483, 23.264], [4.192, 0.08, 20.012], [5.87, 1.417, 19.494], [7.706, 7.82, 19.728], [2.352, 6.599, 19.632], [5.901, 6.482, 21.666], [5.93, 0.023, 18.019], [0.656, 5.066, 22.148], [2.404, 3.949, 21.867], [7.655, 8.871, 23.688], [0.655, 3.628, 23.683], [7.633, 0.038, 19.986], [9.404, 7.727, 23.257], [7.566, 8.962, 16.142], [1.407, 8.181, 16.545], [7.7, 5.308, 19.979], [5.743, 2.869, 17.864], [4.211, 2.586, 19.811], [9.417, 6.565, 19.548], [4.154, 10.317, 22.164], [0.7, 0.256, 19.978], [9.407, 6.479, 21.669], [0.712, 3.939, 17.586], [7.656, 10.319, 22.167], [5.906, 3.953, 21.869], [7.656, 1.186, 23.641], [2.405, 2.481, 23.265], [0.654, 10.318, 22.165], [9.408, 3.949, 21.865], [7.658, 5.065, 22.146], [0.658, 1.184, 23.641], [4.152, 8.869, 23.685], [9.359, 1.296, 19.582], [4.156, 1.183, 23.64], [7.646, 2.548, 19.583], [3.914, 7.818, 19.215], [0.649, 5.419, 15.714], [10.347, 2.81, 18.941], [5.906, 9.207, 21.877], [7.658, 3.628, 23.679], [5.905, 1.235, 21.682], [5.904, 7.725, 23.255], [9.07, 3.712, 14.35], [7.668, 9.268, 18.232], [9.465, 10.455, 18.013], [4.154, 5.065, 22.148], [2.403, 9.204, 21.874], [9.405, 5.269, 17.932], [9.405, 1.23, 21.683], [9.826, 8.076, 14.782], [7.653, 6.43, 23.619], [2.471, 10.281, 18.081], [2.584, 1.266, 19.548], [0.628, 5.387, 20.053], [4.208, 10.091, 15.816], [4.154, 3.626, 23.681], [7.498, 4.043, 18.249], [4.308, 9.27, 17.614], [5.858, 6.767, 19.516], [6.24, 7.368, 16.071], [3.515, 1.746, 14.465], [2.734, 6.321, 15.924], [8.515, 9.717, 14.537], [2.901, 9.619, 13.547], [6.601, 3.311, 14.849], [7.465, 4.953, 14.12], [1.131, 8.823, 14.462], [2.513, 7.196, 13.992], [10.362, 10.201, 13.603], [0.651, 3.543, 14.228], [0.829, 2.794, 16.001], [8.268, 1.138, 15.014], [3.813, 4.561, 16.113], [2.273, 5.522, 17.908], [4.688, 3.098, 15.107], [0.792, 7.92, 19.549], [7.702, 6.124, 15.67], [4.23, 7.506, 16.341], [9.537, 6.693, 16.144]]}, "structure_after_r2SCAN": {"cell_angstrom": [10.5, 10.5, 29.0], "elements": "O Si O Si O O Si Si O Si O Si O O O O Si O O O O Si Si O O O Si O O O O O Si O O O O Si O O O O Si O O Si Si Si O O O Si O O Si O O O O O O Si Si O O O O O Si Si Si Si O Hf O O Hf O O O Hf Hf O O O Hf O Hf O Hf O O Hf O O O O Hf O O O O O Hf Hf O O Hf Hf O O Hf Hf O Hf O O Hf O O O O O O O O Hf O Hf O Hf O O O O O O Hf O O O Hf Hf Hf Mg O Zr Zr O O Mg Mg O O Zr O O O O Mg O O O Zr", "tags": "00111000011111000101011110011001010101110110101111110011011000000000001111222222211212111121222212111111212122222222212111122221112212121111211111111111111111111111", "positions_angstrom": [[10.264, 2.8, 5.589], [2.263, 7.018, 7.134], [6.085, 5.357, 17.831], [8.061, 2.198, 11.042], [3.506, 7.718, 11.281], [3.798, 2.827, 8.378], [10.419, 5.594, 7.629], [8.931, 3.667, 6.098], [3.517, 6.931, 6.13], [3.605, 8.104, 12.845], [2.125, 2.885, 10.527], [3.648, 2.578, 9.964], [9.601, 7.859, 17.616], [5.805, 9.533, 10.917], [2.628, 7.058, 8.714], [5.298, 7.05, 7.954], [6.586, 6.3, 8.547], [8.77, 1.263, 12.188], [7.691, 7.498, 8.612], [8.796, 6.26, 10.647], [1.378, 5.684, 6.95], [10.38, 0.857, 12.356], [6.09, 9.313, 12.493], [9.251, 2.274, 9.979], [0.478, 0.183, 11.025], [4.754, 1.205, 6.437], [3.985, 2.627, 6.774], [6.823, 1.409, 10.37], [0.672, 2.16, 12.782], [5.816, 10.239, 8.408], [1.142, 0.468, 6.219], [5.198, 8.084, 13.139], [9.658, 3.0, 8.659], [5.55, 0.121, 13.3], [2.437, 2.69, 6.226], [2.393, 4.277, 13.009], [10.167, 6.987, 8.406], [7.463, 5.407, 11.186], [2.105, 5.578, 10.781], [7.623, 9.033, 12.8], [7.506, 3.908, 5.312], [1.147, 8.124, 10.613], [5.69, 0.322, 9.941], [3.308, 9.922, 7.529], [8.62, 2.979, 16.637], [5.055, 7.336, 6.367], [0.401, 9.446, 10.017], [9.027, 7.397, 9.495], [6.372, 5.656, 10.006], [7.731, 3.757, 11.384], [9.366, 8.912, 9.952], [2.67, 4.191, 11.417], [1.452, 8.335, 6.625], [1.031, 9.946, 8.626], [2.358, 7.095, 10.303], [4.233, 3.799, 10.949], [5.306, 8.948, 6.144], [4.275, 1.098, 10.214], [7.008, 5.903, 12.604], [5.923, 6.235, 5.502], [10.247, 4.506, 8.811], [1.723, 9.815, 7.204], [6.281, 4.722, 6.073], [6.855, 5.044, 7.562], [4.933, 3.802, 6.145], [8.547, 2.899, 7.481], [9.44, 5.187, 6.408], [0.447, 2.175, 8.074], [0.943, 2.064, 6.505], [4.836, 10.209, 7.102], [4.146, 0.215, 14.154], [8.229, 2.598, 15.112], [4.3, 5.294, 19.724], [0.857, 9.262, 17.868], [0.862, 6.4, 23.362], [0.857, 8.842, 23.423], [9.612, 2.454, 23.0], [2.608, 6.449, 21.403], [4.358, 6.399, 23.36], [2.609, 1.202, 21.419], [2.608, 7.695, 22.992], [4.328, 4.009, 18.041], [2.581, 2.889, 18.04], [9.608, 9.174, 21.61], [6.226, 8.012, 17.701], [6.111, 2.454, 23.001], [4.392, 0.048, 19.745], [6.078, 1.389, 19.235], [7.894, 7.79, 19.487], [2.552, 6.586, 19.379], [6.106, 6.453, 21.402], [6.137, -0.006, 17.759], [0.861, 5.036, 21.885], [2.609, 3.92, 21.603], [7.86, 8.842, 23.425], [0.86, 3.598, 23.419], [7.831, 0.003, 19.729], [9.609, 7.698, 22.993], [7.76, 8.827, 15.905], [1.567, 8.156, 16.318], [7.906, 5.279, 19.73], [5.951, 2.846, 17.643], [4.418, 2.548, 19.565], [9.617, 6.544, 19.3], [4.359, 10.288, 21.901], [0.89, 0.217, 19.723], [9.612, 6.45, 21.406], [0.902, 3.943, 17.422], [7.86, 10.29, 21.903], [6.111, 3.924, 21.606], [7.861, 1.156, 23.378], [2.61, 2.452, 23.001], [0.859, 10.288, 21.902], [9.613, 3.92, 21.601], [7.863, 5.036, 21.882], [0.863, 1.155, 23.378], [4.357, 8.84, 23.421], [9.548, 1.268, 19.32], [4.361, 1.154, 23.376], [7.846, 2.52, 19.352], [4.12, 7.797, 19.004], [0.815, 5.384, 15.512], [10.554, 2.788, 18.756], [6.11, 9.178, 21.613], [7.863, 3.599, 23.416], [6.11, 1.206, 21.419], [6.109, 7.696, 22.992], [9.228, 3.61, 14.208], [7.858, 9.228, 17.99], [9.651, 10.427, 17.748], [4.359, 5.036, 21.884], [2.608, 9.174, 21.61], [9.61, 5.24, 17.707], [9.61, 1.201, 21.42], [9.995, 7.999, 14.517], [7.858, 6.401, 23.356], [2.657, 10.259, 17.844], [2.775, 1.243, 19.297], [0.839, 5.351, 19.785], [4.366, 10.061, 15.615], [4.359, 3.597, 23.417], [7.688, 4.021, 18.018], [4.501, 9.255, 17.404], [6.04, 6.743, 19.266], [6.398, 7.277, 15.852], [3.677, 1.718, 14.231], [2.911, 6.269, 15.683], [8.672, 9.648, 14.322], [3.082, 9.632, 13.34], [6.768, 3.217, 14.687], [7.645, 4.838, 13.972], [1.295, 8.808, 14.283], [2.648, 7.209, 13.803], [10.535, 10.252, 13.55], [0.825, 3.54, 14.134], [1.006, 2.747, 15.876], [8.382, 1.027, 14.923], [4.01, 4.526, 15.884], [2.467, 5.518, 17.663], [4.832, 3.103, 14.802], [0.996, 7.897, 19.296], [7.883, 6.013, 15.522], [4.381, 7.458, 16.144], [9.695, 6.668, 15.922]]}, "run_times": ["melt and quench of 2 cells with the learned potential PET-MAD, 64 runs (164 atoms): 2,145 to 4,724 s each on 4 vCPUs (AMD EPYC, Intel Xeon).", "r²SCAN relaxation, 127 runs (164 atoms): 98 to 1,416 s each on 16 vCPUs (AMD EPYC, Intel Xeon).", "HSE06 single point, 4 runs (164 atoms): 370 to 740 s each on 16 vCPUs (AMD EPYC, Intel Xeon)."]}